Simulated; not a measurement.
{"formula": "Na2P3", "space_group": "Fmmm", "property": "effective masses", "method": {"name": "r²SCAN without spin–orbit coupling or phonons, as the bare bands' conductivity masses, averaged over each edge's carriers at 300 K", "program": "The DFT code and BoltzTraP2 26.3.1", "known_error": "In our tests against HSE06 with spin–orbit coupling, r²SCAN's mean masses were 8% off for the electrons of 12 semiconductors and 13% off for the holes of nine, which were mostly too light."}, "notes": ["A carrier's mass is the harmonic mean over directions.", "The distance to the next band is the least at one k-point, among the states within 0.1 eV of the edge.", "Coordinates of k are in the reciprocal axes of the conventional cell."], "caution": "Some of these results are doubtful; see the notes after them.", "structure": {"cell": {"a": 7.716, "b": 8.613, "c": 13.239}, "sites": [["Na", "8f", 0.25, 0.25, 0.25], ["Na", "8h", 0, 0.2409, 0], ["P", "8i", 0, 0, 0.3362], ["P", "16n", 0.2423, 0, 0.4184]], "relaxed_in": "r²SCAN", "starting_structure": "a calculated one from the Open Quantum Materials Database"}, "values": {"electron_mass_mₑ": 0.58, "electron_masses_by_direction_mₑ": {"along c": 0.36, "along a": 0.62, "along b": 1.3}, "electron_density_of_states_mass_mₑ": 1.2, "effective_density_of_conduction_states_at_300_K_per_cm3": 3.3e+19, "conduction_bottom_at": "zone-boundary point k = (0, 1, 0)", "distance_to_the_next_conduction_band_eV": 0.03, "hole_mass_mₑ": 0.63, "hole_masses_by_direction_mₑ": {"along a": 0.42, "along b": 0.5, "along c": 3.0}, "hole_density_of_states_mass_mₑ": 0.82, "effective_density_of_valence_states_at_300_K_per_cm3": 1.9e+19, "valence_top_at": "zone-boundary point k = (1, 0, 0)", "distance_to_the_next_valence_band_eV": 0.76}, "ground_state": {"method": "r²SCAN", "program": "dft", "energy_above_hull_meV_per_atom": 30, "magnetic_order": "none"}, "notes_on_the_results": {"notes": ["HSE06 puts the conduction bottom near k = (0, 0.4, 0), so the electrons' masses may differ from these.", "The remaining notes are on the crystal's structure and ground state.", "In r²SCAN, a gap as narrow as this crystal's is often half the real one, or less."]}, "run_times": {"this_property": ["r²SCAN single point with band energies (10 atoms, 96 k-points, bands at 48 k-points): 10 s on 4 vCPUs (Intel Xeon).", "r²SCAN single point with band energies, 5 runs (10 atoms, 96 k-points): from 8 s (bands at 254 k-points) to 14 s (bands at 320 k-points) on 16 vCPUs (Intel Xeon), summing to 50 s.", "BoltzTraP2, band interpolation and Boltzmann transport (10 atoms, 4 bands, 764 irreducible k-points): 18 s on 4 vCPUs (AMD EPYC).", "Together these used 15 vCPU-minutes."]}}